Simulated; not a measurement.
{"formula": "C16H26N2S2", "space_group": "P-1", "property": "orbital make-up of the electronic states", "method": {"name": "r²SCAN+rVV10, with Löwdin's projections of the states", "program": "our DFT code", "known_error": "In our tests on 61 crystals, our DFT code and VASP agreed within 0.05 eV on a centre and 1 point on a share nine times in ten, but another choice of orbitals often changes a share by 10 to 60% of itself, and typically moves a centre by 0.1 eV, or by 0.3 for an early metal's d and 0.7 for a metal's p."}, "notes": ["Our DFT code projects the states on free atoms' orbitals, made orthogonal by Löwdin's method, and our own script averages over energy, so counts and shares are approximate.", "A shell's centre is the mean energy of the middle 80% of its filled states, over all its element's atoms, and its marks are the means around their 10% and 90% points. Its count includes its share of the bonds, so a formally empty shell has one too.", "What a shell has below the lowest energy that is counted, as in the 2s bands of N, O and F, is left out, so its count can be short.", "Energies are from the valence-band top, and states are counted down to −12 eV. A shell may have gaps between its marks, so its centre is a mean and needn't be a level. Weight in a distant band can pull a mark far out, and the centre too.", "The shares of the highest filled and the lowest empty state are means over any states that are degenerate with them. Those within 0.3 eV can differ, since a flatter band nearby can outweigh that state.", "The rest of the states lies in shells that aren't named, such as most elements' outer s, or in no orbital, as between the atoms.", "The remaining notes are on the crystal's structure and ground state.", "In a crystal of molecules, the gap in r²SCAN+rVV10 was typically 35 to 45% narrower than by G₀W₀ in our tests."], "values": {"filled_shells": {"C 2p": {"electrons_per_atom": 2.9, "centre_eV": -5.36, "lower_mark_eV": -8.9, "upper_mark_eV": -2.3}, "H 1s": {"electrons_per_atom": 0.7, "centre_eV": -5.38, "lower_mark_eV": -9.6, "upper_mark_eV": -3.1}, "N 2p": {"electrons_per_atom": 3.3, "centre_eV": -4.21, "lower_mark_eV": -8.8, "upper_mark_eV": -0.3}, "S 3p": {"electrons_per_atom": 3.8, "centre_eV": -3.86, "lower_mark_eV": -7.7, "upper_mark_eV": -0.9}}, "shares_within_0.3_eV_of_the_valence_band_top_percent": {"C 2p": 65, "N 2p": 18, "S 3p": 7, "H 1s": 5, "the rest": 4}, "shares_within_0.3_eV_of_the_conduction_band_bottom_percent": {"C 2p": 72, "S 3p": 18, "H 1s": 2, "the rest": 7}, "shares_of_the_highest_filled_state_percent": {"C 2p": 63, "N 2p": 18, "S 3p": 9, "H 1s": 5, "the rest": 4}, "shares_of_the_lowest_empty_state_percent": {"C 2p": 72, "S 3p": 18, "H 1s": 3, "the rest": 7}}, "structure": {"cell": {"a": 5.613, "b": 8.469, "c": 8.818, "alpha": 94.13, "beta": 96.01, "gamma": 102.75}, "sites": [["C", "2i", 0.0006, 0.0041, 0.2893], ["C", "2i", 0.0842, 0.4742, 0.7475], ["C", "2i", 0.1559, 0.1431, 0.2162], ["C", "2i", 0.2787, 0.6371, 0.1364], ["C", "2i", 0.2885, 0.4438, 0.3228], ["C", "2i", 0.2867, 0.2821, 0.3309], ["C", "2i", 0.3385, 0.0825, 0.1226], ["C", "2i", 0.4429, 0.5431, 0.4493], ["H", "2i", 0.0531, 0.3784, 0.6514], ["H", "2i", 0.0339, 0.1946, 0.139], ["H", "2i", 0.1007, 0.092, 0.7983], ["H", "2i", 0.1163, 0.9494, 0.3675], ["H", "2i", 0.1315, 0.9532, 0.6453], ["H", "2i", 0.1898, 0.4371, 0.8442], ["H", "2i", 0.192, 0.5863, 0.7125], ["H", "2i", 0.1616, 0.6595, 0.037], ["H", "2i", 0.2427, -0.0158, 0.0357], ["H", "2i", 0.3313, 0.7491, 0.2156], ["H", "2i", 0.4456, 0.6105, 0.0983], ["H", "2i", 0.442, 0.1806, 0.0653], ["H", "2i", 0.4706, 0.0358, 0.1965], ["N", "2i", 0.1448, 0.4973, 0.2036], ["S", "2i", 0.4725, 0.2513, 0.4918]], "relaxed_in": "r²SCAN+rVV10", "starting_structure": "a measured one from the Crystallography Open Database"}, "ground_state": {"method": "r²SCAN+rVV10", "program": "our DFT code", "energy_above_hull_meV_per_atom": 138, "magnetic_order": "none"}, "notes_on_the_results": {"notes": ["The remaining notes are on the crystal's structure and ground state.", "Its volume ends 9% smaller than in the measured structure from which it began. The calculation leaves out thermal and zero-point expansion."]}, "run_times": {"this_property": ["Our DFT code, r²SCAN+rVV10 single point with density of states (46 atoms, 45 k-points, 490-point k-mesh for the density of states): 56 s on 16 vCPUs (AMD EPYC)."]}}